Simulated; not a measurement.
{"formula": "Mg3Pt12Zn", "space_group": "P4/mmm", "property": "electric field gradients and quadrupole couplings", "method": {"name": "r²SCAN", "program": "dft", "known_error": "These runs use's own PAW data, which differ from the ground state's."}, "notes": ["The gradients are for atoms at rest. Vzz is the tensor's principal value of largest size. A coupling is the size of eQVzz/h, for the isotope's tabulated quadrupole moment Q (Stone, IAEA, INDC(NDS)-0833, 2021). A site's number counts its element's sites in the structure's order.", "Spin–orbit coupling is left out, which can move the gradients at and beside Pt. In our tests it moved some heavy elements' by next to nothing, and Bi's in Bi₂Se₃ by over half."], "caution": "Some of these results are doubtful; see the notes after them.", "structure": {"cell": {"a": 3.922, "c": 15.67}, "sites": [["Mg", "1a", 0, 0, 0], ["Mg", "2g", 0, 0, 0.2518], ["Pt", "1c", 0.5, 0.5, 0], ["Pt", "1d", 0.5, 0.5, 0.5], ["Pt", "2h", 0.5, 0.5, 0.251], ["Pt", "4i", 0, 0.5, 0.1256], ["Pt", "4i", 0, 0.5, 0.3772], ["Zn", "1b", 0, 0, 0.5]], "relaxed_in": "r²SCAN", "starting_structure": "a calculated one from the Alexandria database"}, "values": {"sites": {"Mg1": {"Vzz_1e21_V_per_m2": 0.0}, "Mg2": {"Vzz_1e21_V_per_m2": 0.0}, "Pt1": {"Vzz_1e21_V_per_m2": -8.01, "asymmetry": 0.0, "Vzz_axis": "along c"}, "Pt2": {"Vzz_1e21_V_per_m2": -5.45, "asymmetry": 0.0, "Vzz_axis": "along c"}, "Pt3": {"Vzz_1e21_V_per_m2": -8.85, "asymmetry": 0.0, "Vzz_axis": "along c"}, "Pt4": {"Vzz_1e21_V_per_m2": -8.13, "asymmetry": 0.15, "Vzz_axis": "at right angles to c"}, "Pt5": {"Vzz_1e21_V_per_m2": -6.89, "asymmetry": 0.09, "Vzz_axis": "at right angles to c"}, "Zn": {"Vzz_1e21_V_per_m2": -0.02}}}, "ground_state": {"method": "r²SCAN", "program": "dft", "energy_above_hull_meV_per_atom": 0, "magnetic_order": "none"}, "notes_on_the_results": {"notes": ["At Pt2, a coarser mesh of k-points changes the gradient by 8%.", "By Löwdin's projections in the DFT code, Pt1's d orbitals hold 9.10 electrons, and dxy + dx²−y² − (dxz + dyz)/2 − dz² is +0.14, with z along the axis of Vzz; Pt3's d orbitals hold 9.09 electrons, and dxy + dx²−y² − (dxz + dyz)/2 − dz² is +0.14, with z along the axis of Vzz; Pt4's d orbitals hold 9.09 electrons, and dxy + dx²−y² − (dxz + dyz)/2 − dz² is +0.14, with z along the axis of Vzz. These counts move charge from anions to cations, so they compare only between sites with like neighbours, and to about 0.03 electron. A positive imbalance makes Vzz more positive, but uneven p orbitals, which aren't counted, often outweigh it.", "At Mg1 and Mg2, Vzz is under 0.005 in size, and is counted as zero.", "The gradient at Pt1, Pt2, Pt3, Pt4 and Pt5 is what is left of large parts that cancel.", "At Zn, a coarser mesh of k-points may change the gradient by up to a quarter, or by 0.04 × 10²¹ V/m² where it is small.", "We haven't compared a gradient at Pt1, Pt2, Pt3, Pt4 and Pt5 with measurement, so the known error doesn't cover it.", "At Zn the asymmetry comes out as 0.00, and 67Zn's coupling and highest NQR line as 0.061 and 0.018 MHz. Only Vzz is given as a value, and it shows only that the gradient is near zero, since in a metal so small a one may be mostly the k-mesh's noise."]}, "run_times": {"this_property": ["r²SCAN single point with electric field gradients (16 atoms, 768 k-points): 3.5 min on 4 vCPUs (Intel Xeon).", "r²SCAN single point with electric field gradients on a coarser k-mesh as a check (16 atoms, 392 k-points): 81 s on 4 vCPUs (Intel Xeon).", "r²SCAN single point (16 atoms, 864 k-points): 36 s on 16 vCPUs (Intel Xeon).", "Together these used 29 vCPU-minutes."]}}